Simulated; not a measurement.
{"formula": "Ta5Ga2Si", "space_group": "I4/mcm", "property": "orbital make-up of the electronic states", "method": {"name": "r²SCAN, with Löwdin's projections of the states", "program": "our DFT code", "known_error": "In our tests on 61 crystals, our DFT code and VASP agreed within 0.05 eV on a centre and 1 point on a share nine times in ten, but another choice of orbitals often changes a share by 10 to 60% of itself, and typically moves a centre by 0.1 eV, or by 0.3 for an early metal's d and 0.7 for a metal's p."}, "notes": ["Our DFT code projects the states on free atoms' orbitals, made orthogonal by Löwdin's method, and our own script averages over energy, so counts and shares are approximate.", "A shell's centre is the mean energy of the middle 80% of its filled states, over all its element's atoms, and its marks are the means around their 10% and 90% points. Its count includes its share of the bonds, so a formally empty shell has one too.", "Energies are from the Fermi level, and states are counted down to −17 eV. A shell may have gaps between its marks, so its centre is a mean and needn't be a level. Weight in a distant band can pull a mark far out, and the centre too.", "Densities of states are of both spins, and are converged to about 5%, except beside narrow peaks and in dips. Those at the Fermi level are averaged over about 0.1 eV, so beside a steep edge they take in its tail.", "The rest of the states lies in shells that aren't named, such as most elements' outer s, or in no orbital, as between the atoms. Most metals' empty p shells aren't projected on, so their neighbours' counts and shares take in part of that weight.", "These states are calculated without spin–orbit coupling, which would split Ta 5d."], "values": {"filled_shells": {"Ta 5d": {"electrons_per_atom": 4.1, "centre_eV": -2.13, "lower_mark_eV": -5.6, "upper_mark_eV": -0.6}, "Ga 4s": {"electrons_per_atom": 1.0, "centre_eV": -7.38, "lower_mark_eV": -9.8, "upper_mark_eV": -3.2}, "Ga 4p": {"electrons_per_atom": 2.4, "centre_eV": -3.26, "lower_mark_eV": -7.3, "upper_mark_eV": -1.0}, "Si 3p": {"electrons_per_atom": 2.9, "centre_eV": -3.6, "lower_mark_eV": -5.6, "upper_mark_eV": -1.7}}, "states_at_the_fermi_level_per_eV_per_atom": 0.4, "mean_states_per_eV_per_atom_in_ranges_from_the_fermi_level": {"−1.5 to 0 eV": 0.86, "−0.3 to 0 eV": 0.5, "0 to 0.3 eV": 0.31, "0 to 1.5 eV": 0.32}, "shares_at_the_fermi_level_percent": {"Ta 5d": 81, "Ga 4p": 9, "Si 3p": 3, "Ga 4s": 1, "the rest": 7}, "states_at_the_fermi_level_per_eV_per_atom_of_its_element": {"Ta 5d": 0.52, "Ga 4s": 0.013, "Ga 4p": 0.15, "Si 3p": 0.081}}, "structure": {"cell": {"a": 6.615, "c": 11.954}, "sites": [["Ta", "4c", 0, 0, 0], ["Ta", "16l", 0.1647, 0.6647, 0.1543], ["Ga", "8h", 0.368, 0.868, 0], ["Si", "4a", 0, 0, 0.25]], "relaxed_in": "r²SCAN", "starting_structure": "a calculated one, made by putting other elements into a structure from the Materials Project or the Crystallography Open Database and relaxing it with the learned potential PET-OMat"}, "ground_state": {"method": "r²SCAN", "program": "our DFT code", "energy_above_hull_meV_per_atom": 33, "magnetic_order": "none"}, "notes_on_the_results": {"notes": ["Within 1.5 eV of the Fermi level the density of states, per eV and atom and averaged over about 0.1 eV, is highest (1.36) at −1.45 eV. It stays above half of that from −1.78 to −0.63 eV, which reaches beyond those 1.5 eV. Within 1.5 eV of the Fermi level it is lowest (0.16) at +0.50 eV."]}, "run_times": {"this_property": ["Our DFT code, r²SCAN single point with density of states (16 atoms, 6×6×6 k-mesh, 12×12×12 k-mesh for the density of states): 33 s on 16 vCPUs (AMD EPYC)."]}}